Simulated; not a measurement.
{"formula": "Hf3Co2Ir", "space_group": "Cmmm", "property": "magnetic ground state among collinear orders", "method": {"name": "r²SCAN", "program": "dft", "known_error": "On metals of V to Ni other than oxides and halides in our tests, it told rightly whether a magnet has a net moment or is an antiferromagnet in 82 of 96, made strong magnets' net moments 14% too large on average, and gave moments to 13 of 22 that have no magnetic order. Its competing phases and elements may have used any of our builds. Put on one zero, their energies agreed within 0.13 meV per atom in nine of ten, but about one magnetic run in fifty ended in another state."}, "notes": ["The moments are spins alone, and a site's is that within a sphere whose radius is about 0.4 of its atom's shortest bond.", "A label such as Hf1 counts that element's sites, in the structure's order.", "The values with spin–orbit coupling rest on a further run, with no atom moved and the spins started along c. All the others leave it out.", "The polarisation is averaged over about 0.1 eV.", "Moments that are too large can reverse the polarisation's sign, as they do in iron.", "In our tests r²SCAN made most magnetic metals' net moments too large, a few by over half. A weak moment can be several times too large, and even a large one may not be real."], "caution": "Some of these results are doubtful; see the notes after them.", "structure": {"cell": {"a": 4.524, "b": 13.581, "c": 3.226}, "sites": [["Hf", "2a", 0, 0, 0], ["Hf", "4i", 0, 0.3297, 0], ["Co", "4j", 0, 0.1657, 0.5], ["Ir", "2c", 0.5, 0, 0.5]], "relaxed_in": "r²SCAN", "starting_structure": "a calculated one from the Alexandria database"}, "values": {"magnetic_order": "ferromagnetic", "kind_of_order_is_decided_in_this_method": true, "net_moment_μB_per_formula_unit": 2.71, "magnetisation_T": 0.32, "site_moments_μB": {"Hf1": -0.06, "Hf2": -0.09, "Co": 1.58, "Ir": 0.21}, "spin_polarisation_at_fermi_level_percent": 53, "with_spin_orbit": {"sizes_of_spin_moments_μB": {"Co": 1.58, "Ir": 0.27}, "net_spin_moment_μB_per_formula_unit": 2.77}, "without_it_on_the_same_k_points": {"sizes_of_spin_moments_μB": {"Co": 1.58, "Ir": 0.28}, "net_spin_moment_μB_per_formula_unit": 2.76}, "list_of_orders": [{"order": "parallel spins", "energy_meV_per_magnetic_atom": 0}, {"order": "spins opposed in none of the Co–Co pairs at 3.22 Å and all at 4.50 Å", "energy_meV_per_magnetic_atom": 20}, {"order": "spins opposed in 1/4 of the Co–Co pairs at 3.22 Å and all at 4.50 Å", "energy_meV_per_magnetic_atom": 64}, {"order": "spins opposed in half of the Co–Co pairs at 3.22 Å and none at 4.50 Å", "energy_meV_per_magnetic_atom": 70}, {"order": "spins opposed in all of the Co–Co pairs at 3.22 Å and none at 4.50 Å", "energy_meV_per_magnetic_atom": 118}]}, "ground_state": {"method": "r²SCAN", "program": "dft", "energy_above_hull_meV_per_atom": 0}, "notes_on_the_results": {"notes": ["By their coarse meshes of k-points, the list's energies can be several meV off.", "This is the lowest state found from 13 collinear starts. The list's distances and energies, per Co, are from rougher runs with fewer k-points, on the structure relaxed from parallel spins. With the two compared states relaxed and with the full k-points, the best other state lies 21 meV per Co higher. The list leaves out further states, from +77 up."]}}